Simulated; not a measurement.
{"material": "amorphous Ti₀.₆Zr₀.₄O₂ on GaN", "family": "amorphous insulators on GaN and silicon carbide", "design": {"channel": "GaN", "host": "Ti", "guest": "Zr", "share": 0.4, "nitrogen": 0}, "what": "one periodic stack of amorphous Ti₀.₆Zr₀.₄O₂ and GaN(0001), with two interfaces", "formula": "Ga120Ti21Zr14H18N120O79", "method": "Quenched from the melt with the learned potential PET-MAD, and partly relaxed in r²SCAN with the channel's inner planes held. The barriers use this stack's line-up, HSE06 edges for the channel, and dielectric-dependent PBE0 edges for the vibrating glass. The channel is two mirrored halves, whose backs are capped with hydrogen and face each other across a gap.", "check_against_measurements": {"summary": "Barriers for holes were compared with 18 photoemission values from three groups, mostly of simple oxides on GaN. A change of insulator within one group's values was 0.63 eV off, against 1.03 eV for predicting no change, but among the metal oxides alone it was hardly better than predicting no change. Barriers for electrons failed the same check (1.6 eV off, no better than no change), and oxynitrides, the interface's own dipole and the other properties are unchecked.", "properties": {"barrier for holes": {"bar": "missed, with an error in a change of 0.63 eV, where 0.5 was allowed and predicting no change gives 1.03", "least_change_taken_as_resolved": "0.65 eV"}}, "failed": {"barrier for electrons": "an error in a change of 1.63 eV, against a bar of 0.50 and 1.60 for predicting no change"}}, "known_limit": "Against 12 measured cases on GaN and SiC, ten of this method's conduction edges were within about 0.8 eV, as often high as low. MgO's was about 3 eV too low, and that of an oxide of Al and Ti 1.5 eV too high. So a change in the barrier for electrons between insulators was no better than predicting none.", "caveats": ["By our own rule, a cell is partly crystallised if its cations' strongest Bragg peak is over half a perfect crystal's. Glassy ones have 0.15 to 0.4 of it, and some lie between.", "The hybrid's gaps of these glasses can miss those of real films by about 2 eV either way. Silica's is 9.9 eV against a measured 8.9 (Afanas'ev and Stesmans, 2000), and MgO's barriers on GaN are 2.3 eV for holes and 0.1 for electrons, against a measured 1.2 and 2.8 (Supardan and colleagues, 2019)."], "against_photoemission": "This very pair wasn't compared. In the check's TiO₂ on GaN, the insulator's conduction edge over the channel's valence edge is 0.53 eV above one group's measured value, and the barrier for holes is 0.34 eV above one group's measured value. This design may miss by another amount.", "quench_ps": 13.8, "partly_crystallised": false, "strongest_bragg_peak_of_the_cations": 0.281, "barriers_ev": {"electrons": 0.647, "holes": 1.168}, "r2scan_gap_at_one_k_point_ev": 2.128, "largest_force_left_ev_angstrom": 0.121, "structure_from_learned_potential": {"lattice_angstrom": [[9.567, 5.524, 0.0], [-9.567, 5.524, 0.0], [0.0, 0.0, 43.591]], "sites_fractional": [["Ga", 0.9993, 0.4994, 0.6424], ["Ga", 0.1663, 0.835, 0.6456], ["Ga", 0.9963, 0.9995, 0.6412], ["Ga", 0.1647, 0.3315, 0.644], ["Ga", 0.3306, 0.6688, 0.6449], ["Ga", 0.3317, 0.1661, 0.6408], ["Ga", 0.4946, 0.4982, 0.6424], ["Ga", 0.6637, 0.8323, 0.6435], ["Ga", 0.4966, 0.9985, 0.644], ["Ga", 0.6656, 0.3347, 0.6408], ["Ga", 0.8309, 0.6682, 0.6473], ["Ga", 0.8326, 0.1639, 0.641], ["N", 0.1654, 0.6687, 0.6295], ["N", 0.3312, 0.9975, 0.6283], ["N", 0.1636, 0.1662, 0.6281], ["N", 0.3293, 0.5016, 0.6295], ["N", 0.4975, 0.8329, 0.629], ["N", 0.4978, 0.3339, 0.6272], ["N", 0.6652, 0.6657, 0.6299], ["N", 0.8275, 0.9961, 0.627], ["N", 0.6641, 0.1653, 0.6293], ["N", 0.8349, 0.5051, 0.6292], ["N", 0.9976, 0.8301, 0.6303], ["N", 0.9996, 0.3327, 0.6281], ["Ga", 0.1672, 0.6676, 0.5846], ["Ga", 0.3328, 0.9988, 0.584], ["Ga", 0.1661, 0.167, 0.5836], ["Ga", 0.3326, 0.5006, 0.5844], ["Ga", 0.4996, 0.8331, 0.5844], ["Ga", 0.4996, 0.3336, 0.5832], ["Ga", 0.6674, 0.6669, 0.5847], ["Ga", 0.8321, 0.9991, 0.5832], ["Ga", 0.6658, 0.1658, 0.584], ["Ga", 0.8343, 0.502, 0.5843], ["Ga", 0.9997, 0.8317, 0.5849], ["Ga", 0.0006, 0.3335, 0.5837], ["N", 0.0, 0.5, 0.5694], ["N", 0.1667, 0.8333, 0.5694], ["N", 0.0, 0.0, 0.5694], ["N", 0.1667, 0.3333, 0.5694], ["N", 0.3333, 0.6667, 0.5694], ["N", 0.3333, 0.1667, 0.5694], ["N", 0.5, 0.5, 0.5694], ["N", 0.6667, 0.8333, 0.5694], ["N", 0.5, 0.0, 0.5694], ["N", 0.6667, 0.3333, 0.5694], ["N", 0.8333, 0.6667, 0.5694], ["N", 0.8333, 0.1667, 0.5694], ["Ga", 0.0, 0.5, 0.5245], ["Ga", 0.1667, 0.8333, 0.5245], ["Ga", 0.0, 0.0, 0.5245], ["Ga", 0.1667, 0.3333, 0.5245], ["Ga", 0.3333, 0.6667, 0.5245], ["Ga", 0.3333, 0.1667, 0.5245], ["Ga", 0.5, 0.5, 0.5245], ["Ga", 0.6667, 0.8333, 0.5245], ["Ga", 0.5, 0.0, 0.5245], ["Ga", 0.6667, 0.3333, 0.5245], ["Ga", 0.8333, 0.6667, 0.5245], ["Ga", 0.8333, 0.1667, 0.5245], ["N", 0.1667, 0.6667, 0.5098], ["N", 0.3333, 1.0, 0.5098], ["N", 0.1667, 0.1667, 0.5098], ["N", 0.3333, 0.5, 0.5098], ["N", 0.5, 0.8333, 0.5098], ["N", 0.5, 0.3333, 0.5098], ["N", 0.6667, 0.6667, 0.5098], ["N", 0.8333, 1.0, 0.5098], ["N", 0.6667, 0.1667, 0.5098], ["N", 0.8333, 0.5, 0.5098], ["N", 0.0, 0.8333, 0.5098], ["N", 1.0, 0.3333, 0.5098], ["Ga", 0.1667, 0.6667, 0.4649], ["Ga", 0.3333, 1.0, 0.4649], ["Ga", 0.1667, 0.1667, 0.4649], ["Ga", 0.3333, 0.5, 0.4649], ["Ga", 0.5, 0.8333, 0.4649], ["Ga", 0.5, 0.3333, 0.4649], ["Ga", 0.6667, 0.6667, 0.4649], ["Ga", 0.8333, 1.0, 0.4649], ["Ga", 0.6667, 0.1667, 0.4649], ["Ga", 0.8333, 0.5, 0.4649], ["Ga", 0.0, 0.8333, 0.4649], ["Ga", 1.0, 0.3333, 0.4649], ["N", 0.0, 0.5, 0.4502], ["N", 0.1667, 0.8333, 0.4502], ["N", 0.0, 0.0, 0.4502], ["N", 0.1667, 0.3333, 0.4502], ["N", 0.3333, 0.6667, 0.4502], ["N", 0.3333, 0.1667, 0.4502], ["N", 0.5, 0.5, 0.4502], ["N", 0.6667, 0.8333, 0.4502], ["N", 0.5, 0.0, 0.4502], ["N", 0.6667, 0.3333, 0.4502], ["N", 0.8333, 0.6667, 0.4502], ["N", 0.8333, 0.1667, 0.4502], ["Ga", 0.0, 0.5, 0.4053], ["Ga", 0.1667, 0.8333, 0.4053], ["Ga", 0.0, 0.0, 0.4053], ["Ga", 0.1667, 0.3333, 0.4053], ["Ga", 0.3333, 0.6667, 0.4053], ["Ga", 0.3333, 0.1667, 0.4053], ["Ga", 0.5, 0.5, 0.4053], ["Ga", 0.6667, 0.8333, 0.4053], ["Ga", 0.5, 0.0, 0.4053], ["Ga", 0.6667, 0.3333, 0.4053], ["Ga", 0.8333, 0.6667, 0.4053], ["Ga", 0.8333, 0.1667, 0.4053], ["N", 0.1667, 0.6667, 0.3906], ["N", 0.3333, 1.0, 0.3906], ["N", 0.1667, 0.1667, 0.3906], ["N", 0.3333, 0.5, 0.3906], ["N", 0.5, 0.8333, 0.3906], ["N", 0.5, 0.3333, 0.3906], ["N", 0.6667, 0.6667, 0.3906], ["N", 0.8333, 1.0, 0.3906], ["N", 0.6667, 0.1667, 0.3906], ["N", 0.8333, 0.5, 0.3906], ["N", 0.0, 0.8333, 0.3906], ["N", 1.0, 0.3333, 0.3906], ["H", 0.3333, 1.0, 0.3672], ["H", 0.1667, 0.1667, 0.3672], ["H", 0.3333, 0.5, 0.3672], ["H", 0.5, 0.8333, 0.3672], ["H", 0.6667, 0.6667, 0.3672], ["H", 0.6667, 0.1667, 0.3672], ["H", 0.8333, 0.5, 0.3672], ["H", 0.0, 0.8333, 0.3672], ["H", 1.0, 0.3333, 0.3672], ["Ga", 0.0026, 0.4987, 0.0002], ["Ga", 0.1703, 0.8336, 0.999], ["Ga", 0.0021, 0.0017, 0.0013], ["Ga", 0.1666, 0.3308, 0.0012], ["Ga", 0.3356, 0.6667, 0.9992], ["Ga", 0.3344, 0.168, 0.0016], ["Ga", 0.4993, 0.4983, 0.9993], ["Ga", 0.6697, 0.8298, 0.9992], ["Ga", 0.4972, 0.9997, 0.0004], ["Ga", 0.6669, 0.3379, 0.0012], ["Ga", 0.8375, 0.6667, 0.9999], ["Ga", 0.8288, 0.1619, 0.9999], ["N", 0.1697, 0.6671, 0.0144], ["N", 0.3321, 0.999, 0.0149], ["N", 0.1668, 0.1668, 0.016], ["N", 0.3329, 0.5007, 0.0148], ["N", 0.5031, 0.8338, 0.0137], ["N", 0.5002, 0.3353, 0.0159], ["N", 0.6686, 0.6628, 0.0145], ["N", 0.8312, 0.9979, 0.0151], ["N", 0.6636, 0.1677, 0.0144], ["N", 0.8386, 0.5017, 0.015], ["N", 0.0048, 0.8339, 0.0147], ["N", 0.9966, 0.3289, 0.0142], ["Ga", 0.1674, 0.667, 0.0592], ["Ga", 0.3328, 0.9995, 0.0596], ["Ga", 0.1666, 0.1667, 0.0601], ["Ga", 0.3337, 0.5005, 0.0594], ["Ga", 0.5007, 0.8332, 0.059], ["Ga", 0.5001, 0.3342, 0.0599], ["Ga", 0.6669, 0.6659, 0.0592], ["Ga", 0.8327, 0.9995, 0.0595], ["Ga", 0.6662, 0.1669, 0.0594], ["Ga", 0.8344, 0.5007, 0.0596], ["Ga", 0.001, 0.8333, 0.0593], ["Ga", 0.9994, 0.3326, 0.0593], ["N", 0.0, 0.5, 0.0743], ["N", 0.1667, 0.8333, 0.0743], ["N", 0.0, 0.0, 0.0743], ["N", 0.1667, 0.3333, 0.0743], ["N", 0.3333, 0.6667, 0.0743], ["N", 0.3333, 0.1667, 0.0743], ["N", 0.5, 0.5, 0.0743], ["N", 0.6667, 0.8333, 0.0743], ["N", 0.5, 0.0, 0.0743], ["N", 0.6667, 0.3333, 0.0743], ["N", 0.8333, 0.6667, 0.0743], ["N", 0.8333, 0.1667, 0.0743], ["Ga", 0.0, 0.5, 0.1192], ["Ga", 0.1667, 0.8333, 0.1192], ["Ga", 0.0, 0.0, 0.1192], ["Ga", 0.1667, 0.3333, 0.1192], ["Ga", 0.3333, 0.6667, 0.1192], ["Ga", 0.3333, 0.1667, 0.1192], ["Ga", 0.5, 0.5, 0.1192], ["Ga", 0.6667, 0.8333, 0.1192], ["Ga", 0.5, 0.0, 0.1192], ["Ga", 0.6667, 0.3333, 0.1192], ["Ga", 0.8333, 0.6667, 0.1192], ["Ga", 0.8333, 0.1667, 0.1192], ["N", 0.1667, 0.6667, 0.1338], ["N", 0.3333, 1.0, 0.1338], ["N", 0.1667, 0.1667, 0.1338], ["N", 0.3333, 0.5, 0.1338], ["N", 0.5, 0.8333, 0.1338], ["N", 0.5, 0.3333, 0.1338], ["N", 0.6667, 0.6667, 0.1338], ["N", 0.8333, 1.0, 0.1338], ["N", 0.6667, 0.1667, 0.1338], ["N", 0.8333, 0.5, 0.1338], ["N", 0.0, 0.8333, 0.1338], ["N", 1.0, 0.3333, 0.1338], ["Ga", 0.1667, 0.6667, 0.1787], ["Ga", 0.3333, 1.0, 0.1787], ["Ga", 0.1667, 0.1667, 0.1787], ["Ga", 0.3333, 0.5, 0.1787], ["Ga", 0.5, 0.8333, 0.1787], ["Ga", 0.5, 0.3333, 0.1787], ["Ga", 0.6667, 0.6667, 0.1787], ["Ga", 0.8333, 1.0, 0.1787], ["Ga", 0.6667, 0.1667, 0.1787], ["Ga", 0.8333, 0.5, 0.1787], ["Ga", 0.0, 0.8333, 0.1787], ["Ga", 1.0, 0.3333, 0.1787], ["N", 0.0, 0.5, 0.1934], ["N", 0.1667, 0.8333, 0.1934], ["N", 0.0, 0.0, 0.1934], ["N", 0.1667, 0.3333, 0.1934], ["N", 0.3333, 0.6667, 0.1934], ["N", 0.3333, 0.1667, 0.1934], ["N", 0.5, 0.5, 0.1934], ["N", 0.6667, 0.8333, 0.1934], ["N", 0.5, 0.0, 0.1934], ["N", 0.6667, 0.3333, 0.1934], ["N", 0.8333, 0.6667, 0.1934], ["N", 0.8333, 0.1667, 0.1934], ["Ga", 0.0, 0.5, 0.2383], ["Ga", 0.1667, 0.8333, 0.2383], ["Ga", 0.0, 0.0, 0.2383], ["Ga", 0.1667, 0.3333, 0.2383], ["Ga", 0.3333, 0.6667, 0.2383], ["Ga", 0.3333, 0.1667, 0.2383], ["Ga", 0.5, 0.5, 0.2383], ["Ga", 0.6667, 0.8333, 0.2383], ["Ga", 0.5, 0.0, 0.2383], ["Ga", 0.6667, 0.3333, 0.2383], ["Ga", 0.8333, 0.6667, 0.2383], ["Ga", 0.8333, 0.1667, 0.2383], ["N", 0.1667, 0.6667, 0.253], ["N", 0.3333, 1.0, 0.253], ["N", 0.1667, 0.1667, 0.253], ["N", 0.3333, 0.5, 0.253], ["N", 0.5, 0.8333, 0.253], ["N", 0.5, 0.3333, 0.253], ["N", 0.6667, 0.6667, 0.253], ["N", 0.8333, 1.0, 0.253], ["N", 0.6667, 0.1667, 0.253], ["N", 0.8333, 0.5, 0.253], ["N", 0.0, 0.8333, 0.253], ["N", 1.0, 0.3333, 0.253], ["H", 0.3333, 1.0, 0.2764], ["H", 0.1667, 0.1667, 0.2764], ["H", 0.3333, 0.5, 0.2764], ["H", 0.5, 0.8333, 0.2764], ["H", 0.6667, 0.6667, 0.2764], ["H", 0.6667, 0.1667, 0.2764], ["H", 0.8333, 0.5, 0.2764], ["H", 0.0, 0.8333, 0.2764], ["H", 1.0, 0.3333, 0.2764], ["O", 0.5013, 0.401, 0.786], ["Ti", 0.9727, 0.857, 0.8102], ["Zr", 0.7157, 0.2169, 0.8233], ["O", 0.1681, 0.3351, 0.9586], ["Zr", 0.8593, 0.8554, 0.9327], ["O", 0.8417, 0.3082, 0.7324], ["Ti", 0.0835, 0.992, 0.8802], ["O", 0.5227, 0.2044, 0.8339], ["O", 0.9509, 0.9806, 0.6817], ["O", 0.2965, 0.7626, 0.8317], ["O", 0.3745, 0.9027, 0.888], ["O", 0.6728, 0.365, 0.682], ["O", 0.4727, 0.5019, 0.9576], ["Ti", 0.6438, 0.4797, 0.7037], ["Zr", 0.4984, 0.6488, 0.9269], ["O", 0.0399, 0.6098, 0.8573], ["O", 0.3388, 0.4431, 0.7436], ["O", 0.019, 0.3325, 0.9066], ["Ti", 0.6572, 0.3795, 0.9213], ["O", 0.4829, 0.3286, 0.725], ["O", 0.9056, 0.7053, 0.7833], ["Zr", 0.1528, 0.6658, 0.7186], ["O", 0.6885, 0.5127, 0.8652], ["Ti", 0.6426, 0.0692, 0.9325], ["O", 0.1575, 0.946, 0.8448], ["O", 0.565, 0.0005, 0.8415], ["O", 0.4775, 0.9854, 0.6869], ["O", 0.7938, 0.6557, 0.6909], ["O", 0.4511, 0.7237, 0.7445], ["Zr", 0.3167, 0.2967, 0.9295], ["O", 0.699, 0.0746, 0.7871], ["O", 0.9744, 0.1616, 0.7333], ["Ti", 0.1763, 0.2851, 0.8305], ["O", 0.8867, 0.7838, 0.849], ["O", 0.8787, 0.6938, 0.9576], ["O", 0.5193, 0.1318, 0.742], ["O", 0.1778, 0.8404, 0.6886], ["O", 0.3294, 0.1557, 0.6822], ["O", 0.1109, 0.9951, 0.7869], ["Ti", 0.8606, 0.4939, 0.8612], ["O", 0.9272, 0.0037, 0.8976], ["O", 0.9721, 0.6465, 0.7326], ["Ti", 0.8499, 0.7237, 0.7395], ["O", 0.8274, 0.3143, 0.8627], ["O", 0.5013, 0.3792, 0.9083], ["O", 0.6664, 0.6654, 0.7457], ["O", 0.1925, 0.8176, 0.9554], ["O", 0.7165, 0.0485, 0.8943], ["O", 0.7019, 0.2925, 0.7795], ["Ti", 0.1403, 0.4539, 0.9328], ["O", 0.6815, 0.7074, 0.9019], ["Zr", 0.0089, 0.6627, 0.9297], ["Zr", 0.2274, 0.6117, 0.864], ["Zr", 0.8976, 0.504, 0.7747], ["O", 0.6509, 0.8425, 0.6862], ["Zr", 0.5441, 0.4007, 0.8329], ["O", 0.8346, 0.1235, 0.8337], ["O", 0.3375, 0.1886, 0.9608], ["O", 0.5431, 0.7986, 0.7964], ["O", 0.6814, 0.8553, 0.8529], ["O", 0.6752, 0.3898, 0.9612], ["O", 0.1228, 0.4653, 0.7327], ["O", 0.0276, 0.5109, 0.9576], ["Ti", 0.3195, 0.3385, 0.7118], ["O", 0.9755, 0.3843, 0.7904], ["O", 0.7261, 0.4755, 0.7442], ["O", 0.367, 0.9634, 0.7952], ["Zr", 0.341, 0.0252, 0.7116], ["Ti", 0.6927, 0.1446, 0.7494], ["O", 0.0194, 0.4883, 0.6844], ["Zr", 0.3457, 0.78, 0.7834], ["Ti", 0.7059, 0.6971, 0.859], ["Ti", 0.982, 0.3246, 0.7071], ["O", 0.5304, 0.8585, 0.9209], ["O", 0.9237, 0.9115, 0.7383], ["Ti", 0.0804, 0.0979, 0.7589], ["O", 0.8479, 0.9127, 0.8001], ["O", 0.6736, 0.9929, 0.7289], ["Ti", 0.4993, 0.8296, 0.7098], ["O", 0.2233, 0.1278, 0.8995], ["O", 0.1367, 0.2613, 0.787], ["O", 0.171, 0.3267, 0.6868], ["O", 0.1432, 0.4135, 0.8475], ["O", 0.6212, 0.2052, 0.9147], ["O", 0.9855, 0.9977, 0.9602], ["O", 0.5974, 0.6092, 0.8223], ["Zr", 0.5058, 0.6057, 0.7766], ["O", 0.3088, 0.5572, 0.7948], ["O", 0.8458, 0.5055, 0.9064], ["Zr", 0.9116, 0.1683, 0.8771], ["Ti", 0.5474, 0.8875, 0.8762], ["O", 0.1823, 0.6467, 0.9097], ["Ti", 0.564, 0.3173, 0.7597], ["Zr", 0.3572, 0.9782, 0.8396], ["O", 0.3016, 0.4787, 0.9114], ["Ti", 0.7086, 0.9405, 0.8141], ["O", 0.86, 0.1645, 0.683], ["O", 0.3452, 0.6768, 0.9555], ["O", 0.4371, 0.6917, 0.8768], ["O", 0.2252, 0.1447, 0.7344], ["O", 0.3376, 0.6951, 0.6874], ["O", 0.7923, 0.457, 0.8193], ["Ti", 0.1475, 0.4407, 0.7737], ["O", 0.7816, 0.1333, 0.9586], ["O", 0.482, 0.4778, 0.6849], ["O", 0.6759, 0.7962, 0.9576], ["O", 0.1391, 0.632, 0.771], ["Ti", 0.3415, 0.8287, 0.9313], ["O", 0.3469, 0.3301, 0.8425], ["O", 0.0151, 0.828, 0.9067], ["Ti", 0.8484, 0.0053, 0.7086], ["O", 0.0615, 0.1306, 0.852], ["O", 0.3172, 0.8473, 0.7368], ["O", 0.4717, 0.9879, 0.9573]]}, "structure_after_r2scan": {"lattice_angstrom": [[9.567, 5.524, 0.0], [-9.567, 5.524, 0.0], [0.0, 0.0, 43.591]], "sites_fractional": [["Ga", 0.0003, 0.4994, 0.6426], ["Ga", 0.1672, 0.8349, 0.6457], ["Ga", 0.9965, 0.9991, 0.6416], ["Ga", 0.1655, 0.3312, 0.6443], ["Ga", 0.3321, 0.669, 0.6447], ["Ga", 0.3326, 0.1662, 0.6411], ["Ga", 0.495, 0.4979, 0.6426], ["Ga", 0.6644, 0.8328, 0.6438], ["Ga", 0.498, 0.9988, 0.6435], ["Ga", 0.6659, 0.3346, 0.641], ["Ga", 0.8313, 0.6678, 0.6474], ["Ga", 0.833, 0.164, 0.6415], ["N", 0.1664, 0.6688, 0.6295], ["N", 0.3317, 0.9977, 0.6284], ["N", 0.1642, 0.1658, 0.6283], ["N", 0.3298, 0.5011, 0.6295], ["N", 0.4986, 0.833, 0.6289], ["N", 0.4986, 0.334, 0.6272], ["N", 0.6657, 0.6658, 0.6301], ["N", 0.8283, 0.9966, 0.6272], ["N", 0.6655, 0.166, 0.6291], ["N", 0.8356, 0.5049, 0.6294], ["N", 0.9983, 0.8302, 0.6305], ["N", 0.0004, 0.3324, 0.6284], ["Ga", 0.1672, 0.6677, 0.5846], ["Ga", 0.3328, 0.9989, 0.584], ["Ga", 0.1662, 0.167, 0.5838], ["Ga", 0.3326, 0.5004, 0.5845], ["Ga", 0.4999, 0.8332, 0.5843], ["Ga", 0.4997, 0.3336, 0.5832], ["Ga", 0.6674, 0.6669, 0.5848], ["Ga", 0.8322, 0.9991, 0.5833], ["Ga", 0.6661, 0.166, 0.584], ["Ga", 0.8344, 0.5021, 0.5844], ["Ga", 0.9997, 0.8318, 0.585], ["Ga", 0.0007, 0.3335, 0.5839], ["N", 0.0, 0.5, 0.5694], ["N", 0.1667, 0.8333, 0.5694], ["N", 0.0, 0.0, 0.5694], ["N", 0.1667, 0.3333, 0.5694], ["N", 0.3333, 0.6667, 0.5694], ["N", 0.3333, 0.1667, 0.5694], ["N", 0.5, 0.5, 0.5694], ["N", 0.6667, 0.8333, 0.5694], ["N", 0.5, 0.0, 0.5694], ["N", 0.6667, 0.3333, 0.5694], ["N", 0.8333, 0.6667, 0.5694], ["N", 0.8333, 0.1667, 0.5694], ["Ga", 0.0, 0.5, 0.5245], ["Ga", 0.1667, 0.8333, 0.5245], ["Ga", 0.0, 0.0, 0.5245], ["Ga", 0.1667, 0.3333, 0.5245], ["Ga", 0.3333, 0.6667, 0.5245], ["Ga", 0.3333, 0.1667, 0.5245], ["Ga", 0.5, 0.5, 0.5245], ["Ga", 0.6667, 0.8333, 0.5245], ["Ga", 0.5, 0.0, 0.5245], ["Ga", 0.6667, 0.3333, 0.5245], ["Ga", 0.8333, 0.6667, 0.5245], ["Ga", 0.8333, 0.1667, 0.5245], ["N", 0.1667, 0.6667, 0.5098], ["N", 0.3333, 1.0, 0.5098], ["N", 0.1667, 0.1667, 0.5098], ["N", 0.3333, 0.5, 0.5098], ["N", 0.5, 0.8333, 0.5098], ["N", 0.5, 0.3333, 0.5098], ["N", 0.6667, 0.6667, 0.5098], ["N", 0.8333, 1.0, 0.5098], ["N", 0.6667, 0.1667, 0.5098], ["N", 0.8333, 0.5, 0.5098], ["N", 0.0, 0.8333, 0.5098], ["N", 1.0, 0.3333, 0.5098], ["Ga", 0.1667, 0.6667, 0.4649], ["Ga", 0.3333, 1.0, 0.4649], ["Ga", 0.1667, 0.1667, 0.4649], ["Ga", 0.3333, 0.5, 0.4649], ["Ga", 0.5, 0.8333, 0.4649], ["Ga", 0.5, 0.3333, 0.4649], ["Ga", 0.6667, 0.6667, 0.4649], ["Ga", 0.8333, 1.0, 0.4649], ["Ga", 0.6667, 0.1667, 0.4649], ["Ga", 0.8333, 0.5, 0.4649], ["Ga", 0.0, 0.8333, 0.4649], ["Ga", 1.0, 0.3333, 0.4649], ["N", 0.0, 0.5, 0.4502], ["N", 0.1667, 0.8333, 0.4502], ["N", 0.0, 0.0, 0.4502], ["N", 0.1667, 0.3333, 0.4502], ["N", 0.3333, 0.6667, 0.4502], ["N", 0.3333, 0.1667, 0.4502], ["N", 0.5, 0.5, 0.4502], ["N", 0.6667, 0.8333, 0.4502], ["N", 0.5, 0.0, 0.4502], ["N", 0.6667, 0.3333, 0.4502], ["N", 0.8333, 0.6667, 0.4502], ["N", 0.8333, 0.1667, 0.4502], ["Ga", 0.0, 0.5, 0.4053], ["Ga", 0.1667, 0.8333, 0.4053], ["Ga", 0.0, 0.0, 0.4053], ["Ga", 0.1667, 0.3333, 0.4053], ["Ga", 0.3333, 0.6667, 0.4053], ["Ga", 0.3333, 0.1667, 0.4053], ["Ga", 0.5, 0.5, 0.4053], ["Ga", 0.6667, 0.8333, 0.4053], ["Ga", 0.5, 0.0, 0.4053], ["Ga", 0.6667, 0.3333, 0.4053], ["Ga", 0.8333, 0.6667, 0.4053], ["Ga", 0.8333, 0.1667, 0.4053], ["N", 0.1667, 0.6667, 0.3906], ["N", 0.3333, 1.0, 0.3906], ["N", 0.1667, 0.1667, 0.3906], ["N", 0.3333, 0.5, 0.3906], ["N", 0.5, 0.8333, 0.3906], ["N", 0.5, 0.3333, 0.3906], ["N", 0.6667, 0.6667, 0.3906], ["N", 0.8333, 1.0, 0.3906], ["N", 0.6667, 0.1667, 0.3906], ["N", 0.8333, 0.5, 0.3906], ["N", 0.0, 0.8333, 0.3906], ["N", 1.0, 0.3333, 0.3906], ["H", 0.3333, 1.0, 0.3672], ["H", 0.1667, 0.1667, 0.3672], ["H", 0.3333, 0.5, 0.3672], ["H", 0.5, 0.8333, 0.3672], ["H", 0.6667, 0.6667, 0.3672], ["H", 0.6667, 0.1667, 0.3672], ["H", 0.8333, 0.5, 0.3672], ["H", 0.0, 0.8333, 0.3672], ["H", 1.0, 0.3333, 0.3672], ["Ga", 0.0037, 0.4995, 0.0002], ["Ga", 0.171, 0.8339, 0.9989], ["Ga", 0.0023, 0.0021, 0.0015], ["Ga", 0.1674, 0.3315, 0.0014], ["Ga", 0.3367, 0.6676, 0.9994], ["Ga", 0.335, 0.1686, 0.0016], ["Ga", 0.5, 0.4989, 0.9994], ["Ga", 0.6705, 0.8302, 0.9993], ["Ga", 0.4984, 0.0004, 0.0004], ["Ga", 0.6675, 0.3387, 0.0012], ["Ga", 0.8387, 0.6673, 0.9997], ["Ga", 0.829, 0.1625, 0.0], ["N", 0.1706, 0.6677, 0.0144], ["N", 0.333, 0.9995, 0.0148], ["N", 0.1675, 0.1673, 0.016], ["N", 0.3338, 0.5014, 0.0149], ["N", 0.5042, 0.8346, 0.0138], ["N", 0.5009, 0.3359, 0.0159], ["N", 0.67, 0.6635, 0.0144], ["N", 0.8318, 0.9986, 0.0151], ["N", 0.6644, 0.1685, 0.0144], ["N", 0.8396, 0.5025, 0.0149], ["N", 0.0057, 0.8344, 0.0146], ["N", 0.9974, 0.3296, 0.0141], ["Ga", 0.1675, 0.6672, 0.0592], ["Ga", 0.3328, 0.9996, 0.0595], ["Ga", 0.1667, 0.1668, 0.0601], ["Ga", 0.3338, 0.5006, 0.0594], ["Ga", 0.5008, 0.8333, 0.059], ["Ga", 0.5001, 0.3343, 0.0599], ["Ga", 0.6671, 0.6659, 0.0591], ["Ga", 0.8327, 0.9996, 0.0595], ["Ga", 0.6662, 0.167, 0.0594], ["Ga", 0.8345, 0.5009, 0.0595], ["Ga", 0.0011, 0.8333, 0.0593], ["Ga", 0.9994, 0.3327, 0.0593], ["N", 0.0, 0.5, 0.0743], ["N", 0.1667, 0.8333, 0.0743], ["N", 0.0, 0.0, 0.0743], ["N", 0.1667, 0.3333, 0.0743], ["N", 0.3333, 0.6667, 0.0743], ["N", 0.3333, 0.1667, 0.0743], ["N", 0.5, 0.5, 0.0743], ["N", 0.6667, 0.8333, 0.0743], ["N", 0.5, 0.0, 0.0743], ["N", 0.6667, 0.3333, 0.0743], ["N", 0.8333, 0.6667, 0.0743], ["N", 0.8333, 0.1667, 0.0743], ["Ga", 0.0, 0.5, 0.1192], ["Ga", 0.1667, 0.8333, 0.1192], ["Ga", 0.0, 0.0, 0.1192], ["Ga", 0.1667, 0.3333, 0.1192], ["Ga", 0.3333, 0.6667, 0.1192], ["Ga", 0.3333, 0.1667, 0.1192], ["Ga", 0.5, 0.5, 0.1192], ["Ga", 0.6667, 0.8333, 0.1192], ["Ga", 0.5, 0.0, 0.1192], ["Ga", 0.6667, 0.3333, 0.1192], ["Ga", 0.8333, 0.6667, 0.1192], ["Ga", 0.8333, 0.1667, 0.1192], ["N", 0.1667, 0.6667, 0.1338], ["N", 0.3333, 1.0, 0.1338], ["N", 0.1667, 0.1667, 0.1338], ["N", 0.3333, 0.5, 0.1338], ["N", 0.5, 0.8333, 0.1338], ["N", 0.5, 0.3333, 0.1338], ["N", 0.6667, 0.6667, 0.1338], ["N", 0.8333, 1.0, 0.1338], ["N", 0.6667, 0.1667, 0.1338], ["N", 0.8333, 0.5, 0.1338], ["N", 0.0, 0.8333, 0.1338], ["N", 1.0, 0.3333, 0.1338], ["Ga", 0.1667, 0.6667, 0.1787], ["Ga", 0.3333, 1.0, 0.1787], ["Ga", 0.1667, 0.1667, 0.1787], ["Ga", 0.3333, 0.5, 0.1787], ["Ga", 0.5, 0.8333, 0.1787], ["Ga", 0.5, 0.3333, 0.1787], ["Ga", 0.6667, 0.6667, 0.1787], ["Ga", 0.8333, 1.0, 0.1787], ["Ga", 0.6667, 0.1667, 0.1787], ["Ga", 0.8333, 0.5, 0.1787], ["Ga", 0.0, 0.8333, 0.1787], ["Ga", 1.0, 0.3333, 0.1787], ["N", 0.0, 0.5, 0.1934], ["N", 0.1667, 0.8333, 0.1934], ["N", 0.0, 0.0, 0.1934], ["N", 0.1667, 0.3333, 0.1934], ["N", 0.3333, 0.6667, 0.1934], ["N", 0.3333, 0.1667, 0.1934], ["N", 0.5, 0.5, 0.1934], ["N", 0.6667, 0.8333, 0.1934], ["N", 0.5, 0.0, 0.1934], ["N", 0.6667, 0.3333, 0.1934], ["N", 0.8333, 0.6667, 0.1934], ["N", 0.8333, 0.1667, 0.1934], ["Ga", 0.0, 0.5, 0.2383], ["Ga", 0.1667, 0.8333, 0.2383], ["Ga", 0.0, 0.0, 0.2383], ["Ga", 0.1667, 0.3333, 0.2383], ["Ga", 0.3333, 0.6667, 0.2383], ["Ga", 0.3333, 0.1667, 0.2383], ["Ga", 0.5, 0.5, 0.2383], ["Ga", 0.6667, 0.8333, 0.2383], ["Ga", 0.5, 0.0, 0.2383], ["Ga", 0.6667, 0.3333, 0.2383], ["Ga", 0.8333, 0.6667, 0.2383], ["Ga", 0.8333, 0.1667, 0.2383], ["N", 0.1667, 0.6667, 0.253], ["N", 0.3333, 1.0, 0.253], ["N", 0.1667, 0.1667, 0.253], ["N", 0.3333, 0.5, 0.253], ["N", 0.5, 0.8333, 0.253], ["N", 0.5, 0.3333, 0.253], ["N", 0.6667, 0.6667, 0.253], ["N", 0.8333, 1.0, 0.253], ["N", 0.6667, 0.1667, 0.253], ["N", 0.8333, 0.5, 0.253], ["N", 0.0, 0.8333, 0.253], ["N", 1.0, 0.3333, 0.253], ["H", 0.3333, 1.0, 0.2764], ["H", 0.1667, 0.1667, 0.2764], ["H", 0.3333, 0.5, 0.2764], ["H", 0.5, 0.8333, 0.2764], ["H", 0.6667, 0.6667, 0.2764], ["H", 0.6667, 0.1667, 0.2764], ["H", 0.8333, 0.5, 0.2764], ["H", 0.0, 0.8333, 0.2764], ["H", 1.0, 0.3333, 0.2764], ["O", 0.5065, 0.3987, 0.7867], ["Ti", 0.9777, 0.8557, 0.8101], ["Zr", 0.7179, 0.2159, 0.8235], ["O", 0.1708, 0.3361, 0.9589], ["Zr", 0.862, 0.8555, 0.9329], ["O", 0.8492, 0.3145, 0.7334], ["Ti", 0.0854, 0.9912, 0.8799], ["O", 0.5242, 0.2021, 0.8342], ["O", 0.9532, 0.9823, 0.6821], ["O", 0.3009, 0.7606, 0.8314], ["O", 0.3781, 0.902, 0.8876], ["O", 0.6716, 0.3618, 0.6823], ["O", 0.4752, 0.5027, 0.9578], ["Ti", 0.6432, 0.4784, 0.7034], ["Zr", 0.5017, 0.649, 0.927], ["O", 0.0438, 0.6088, 0.8593], ["O", 0.3358, 0.4367, 0.7447], ["O", 0.0197, 0.3298, 0.9071], ["Ti", 0.658, 0.379, 0.9211], ["O", 0.4844, 0.3315, 0.7259], ["O", 0.9113, 0.7045, 0.7834], ["Zr", 0.1592, 0.6661, 0.718], ["O", 0.6914, 0.5115, 0.8654], ["Ti", 0.644, 0.0696, 0.9323], ["O", 0.161, 0.946, 0.8444], ["O", 0.5682, 0.9988, 0.8413], ["O", 0.4823, 0.989, 0.6862], ["O", 0.7944, 0.6543, 0.6909], ["O", 0.4531, 0.7176, 0.7445], ["Zr", 0.3175, 0.2959, 0.9295], ["O", 0.7011, 0.0747, 0.7872], ["O", 0.968, 0.1572, 0.7339], ["Ti", 0.1778, 0.2853, 0.8303], ["O", 0.8909, 0.784, 0.8491], ["O", 0.882, 0.6936, 0.9575], ["O", 0.5261, 0.1356, 0.7415], ["O", 0.1834, 0.8416, 0.6886], ["O", 0.3344, 0.1593, 0.6825], ["O", 0.1136, 0.9948, 0.7865], ["Ti", 0.8634, 0.4927, 0.8611], ["O", 0.9295, 0.0023, 0.8975], ["O", 0.9792, 0.6486, 0.7326], ["Ti", 0.853, 0.7211, 0.7393], ["O", 0.8273, 0.3123, 0.8632], ["O", 0.5021, 0.38, 0.9082], ["O", 0.67, 0.6622, 0.7468], ["O", 0.1947, 0.8172, 0.9555], ["O", 0.7188, 0.0479, 0.8942], ["O", 0.7076, 0.2935, 0.7796], ["Ti", 0.142, 0.4533, 0.9329], ["O", 0.6845, 0.7065, 0.9021], ["Zr", 0.0113, 0.6622, 0.9289], ["Zr", 0.2319, 0.6116, 0.8641], ["Zr", 0.903, 0.5018, 0.7736], ["O", 0.655, 0.8463, 0.6864], ["Zr", 0.5451, 0.3978, 0.8336], ["O", 0.8371, 0.1235, 0.8338], ["O", 0.3378, 0.1885, 0.9608], ["O", 0.5504, 0.7971, 0.796], ["O", 0.6846, 0.8541, 0.8528], ["O", 0.6753, 0.3882, 0.961], ["O", 0.1265, 0.4644, 0.7319], ["O", 0.0302, 0.5119, 0.9577], ["Ti", 0.3186, 0.3347, 0.7123], ["O", 0.9868, 0.3905, 0.7901], ["O", 0.7306, 0.4753, 0.7436], ["O", 0.3706, 0.9616, 0.7947], ["Zr", 0.3501, 0.0268, 0.7107], ["Ti", 0.6995, 0.1471, 0.7495], ["O", 0.023, 0.4894, 0.6845], ["Zr", 0.3534, 0.7797, 0.7831], ["Ti", 0.7095, 0.6967, 0.8591], ["Ti", 0.9848, 0.3247, 0.707], ["O", 0.5331, 0.8591, 0.9209], ["O", 0.9204, 0.9084, 0.7384], ["Ti", 0.0783, 0.0958, 0.759], ["O", 0.8533, 0.9137, 0.8007], ["O", 0.6705, 0.9897, 0.7297], ["Ti", 0.4986, 0.8282, 0.7108], ["O", 0.2237, 0.1264, 0.8998], ["O", 0.1372, 0.2594, 0.7869], ["O", 0.1699, 0.3239, 0.6871], ["O", 0.1442, 0.4119, 0.8481], ["O", 0.6196, 0.2037, 0.9143], ["O", 0.9865, 0.9977, 0.9604], ["O", 0.5987, 0.6063, 0.823], ["Zr", 0.51, 0.6019, 0.7773], ["O", 0.314, 0.5559, 0.7954], ["O", 0.8471, 0.504, 0.9066], ["Zr", 0.9153, 0.168, 0.8771], ["Ti", 0.5506, 0.8873, 0.8762], ["O", 0.1879, 0.6479, 0.9102], ["Ti", 0.5705, 0.3192, 0.7596], ["Zr", 0.3603, 0.9767, 0.8389], ["O", 0.3031, 0.4788, 0.9118], ["Ti", 0.7125, 0.9405, 0.814], ["O", 0.8572, 0.1644, 0.6836], ["O", 0.3494, 0.6785, 0.9559], ["O", 0.4403, 0.6908, 0.8773], ["O", 0.2227, 0.147, 0.7343], ["O", 0.341, 0.6947, 0.6872], ["O", 0.7987, 0.4568, 0.8194], ["Ti", 0.1568, 0.4412, 0.7728], ["O", 0.782, 0.1346, 0.9587], ["O", 0.4819, 0.4768, 0.685], ["O", 0.6786, 0.7981, 0.9576], ["O", 0.1514, 0.6364, 0.7694], ["Ti", 0.3434, 0.8279, 0.9315], ["O", 0.3484, 0.331, 0.8426], ["O", 0.0189, 0.8288, 0.9066], ["Ti", 0.845, 0.001, 0.7085], ["O", 0.0649, 0.1315, 0.8522], ["O", 0.3327, 0.8499, 0.7355], ["O", 0.4752, 0.9871, 0.9574]]}, "definitions": "The barrier for holes is the channel's valence edge less the insulator's, and that for electrons is the insulator's conduction edge less the channel's. By our own rule, the glass's valence edge passes over one filled level for every 20 anions, which in oxides usually puts it 0.2 to 0.7 eV under the highest, and with nitrogen can put it further. Its conduction edge passes over up to as many empty levels that are spread over fewer than ten atoms.", "run_times": ["r²SCAN and HSE06 on the channel's crystal (4 atoms): 11 s on 16 vCPUs (Intel Xeon).", "melt, quench and vibrations of the glass with PET-MAD, 6 runs (105 atoms): 2,243 to 2,755 s each on 4 vCPUs (AMD EPYC).", "r²SCAN relaxation of the glass in the DFT code, 6 runs (105 atoms): 144 to 437 s each on 16 vCPUs (AMD EPYC, Intel Xeon).", "levels of the glass in the DFT code, once with HSE06 and twice with dielectric-dependent PBE0, 6 runs (105 atoms): 324 to 544 s each on 16 vCPUs (AMD EPYC, Intel Xeon).", "melt and quench of the insulator on the channel with PET-MAD, 10 runs (282 atoms): 797 to 4,370 s each on 16 vCPUs (AMD EPYC, Intel Xeon).", "r²SCAN relaxation of the stack in the DFT code, 10 runs (372 atoms): 378 to 1,005 s each on 16 vCPUs (AMD EPYC, Intel Xeon)."]}